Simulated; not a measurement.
{"formula": "La3Co4Al2", "space_group": "C2/m", "property": "magnetocrystalline anisotropy and orbital moments", "method": {"name": "r²SCAN with spin–orbit coupling, in the projected form, by second variation, summed by tetrahedra, without the spins' canting", "program": "dft", "known_error": "On 20 ferromagnetic metals in our tests, given their measured structures and orders, it had the measured easy direction for 16 and the anisotropy constant within a factor of two for 10, but another order can reverse its sign. r²SCAN has no unique form for spins that can tilt. On 60 random magnets with small cells, in the DFT code but with smearing, older PAW data and coarser k-meshes, the spin–orbit part in its multicollinear form, which we trust less, differed from the projected form's by a median of 21%, and had the other sign for 6."}, "notes": ["These values belong to the calculated collinear order, which may well not be the real one, and another order would have others.", "The anisotropy field is 2K/M, the magnetic hardness is √(K/μ₀M²), and the bound on the energy product is for a coercivity as large as that field.", "The anisotropy is for 0 K, and includes the dipolar energy. We haven't tested the orbital moments against measurements.", "An element's sites are numbered as they come in the structure.", "The remaining notes are on the crystal's structure and ground state.", "r²SCAN puts the magnetic metals Cr, Fe and Co too low in energy beside many of their compounds, so one that has been made can seem unstable, most of all where that element is among its competing phases.", "r²SCAN can give a metal moments that are too large, or that the real one lacks, and can choose the wrong order."], "caution": "The crystal's structure or ground state is in some doubt; see the notes after the results.", "structure": {"cell": {"a": 10.771, "b": 4.281, "c": 8.2, "beta": 102.43}, "sites": [["La", "2a", 0, 0, 0], ["La", "4i", 0.372, 0, 0.6185], ["Co", "4i", 0.0777, 0, 0.6331], ["Co", "4i", 0.2343, 0, 0.9204], ["Al", "4i", 0.3302, 0, 0.2178]], "relaxed_in": "r²SCAN", "starting_structure": "a calculated one from the Open Quantum Materials Database"}, "values": {"anisotropy_constant_MJ_per_m3": 0.41, "anisotropy_energy_meV_per_magnetic_atom": 0.12, "easy_axis": "[0.39 0 1]", "hard_axis": "[1 0 −0.45]", "direction_is_clear_of_the_k_point_error": true, "anisotropy_field_T": 3.0, "magnetic_hardness_parameter": 2.11, "bound_on_the_energy_product_kJ_per_m3": 23, "spin_magnetisation_T": 0.34, "orbital_moments_μB": {"spins along [0.39 0 1]": {"La1": -0.016, "La2": -0.022, "Co1": 0.075, "Co2": 0.083}, "spins along b": {"La1": -0.017, "La2": -0.006, "Co1": 0.085, "Co2": 0.081}}}, "ground_state": {"method": "r²SCAN", "program": "dft", "energy_above_hull_meV_per_atom": 100, "magnetic_order": "ferromagnetic", "kind_of_order_is_decided_in_this_method": false}, "notes_on_the_results": {"notes": ["Spin–orbit coupling is added to the collinear state by second variation. In r²SCAN the spin moments within atomic spheres are La1 −0.05, La2 −0.08, Co1 1.52, Co2 1.61 μB.", "The easiest direction is [0.39 0 1]. Spins along b cost 0.118 meV per magnetic atom more, and along [1 0 −0.45], the hardest, 0.123. The barrier between the first two is K = 0.41 MJ/m³, to within about 0.02 from the k-points and how they are summed.", "In meV per magnetic atom, the energy along b less that along [0.39 0 1] is made of +0.100 from spin–orbit coupling in second variation with smearing, +0.012 from removing the smearing and +0.006 from the dipolar fields between the atoms (without a sample's shape). Half the change in each element's spin–orbit energy is La +0.117, Co −0.023, Al +0.001. That splits what two elements cause together equally between them, and would add up to the first part if second order were exact.", "Orbital moments are means over a site's atoms, projected on orthogonalised (Löwdin) atomic orbitals, in second variation, and positive where parallel to the atom's spin.", "The dipolar part is summed over the spin density of the run without spin–orbit coupling. It leaves out each atom's field on itself, taking an atom to be all the points that lie nearest to it.", "In its projected form, r²SCAN sees the spin density only along the direction that is being tested, so a tilt of the spins away from that direction has no exchange field. Symmetry lets the spins cant when they lie along some of these directions. The projected form leaves out the energy of that canting, which can exceed the whole anisotropy, and reverse its sign.", "The finest k-mesh has 1,800 points. The directions' energies are summed on it by tetrahedra, which have no smearing but converge more slowly with the k-mesh. The density, the spin and orbital moments and the elements' shares have a Gaussian smearing of 0.1 eV. The PAW data and the cutoff, of 561 eV, are the defaults of the DFT code.", "The remaining notes are on the crystal's structure and ground state.", "The magnetic order is undecided, since the lowest states are too close to rank with confidence."]}, "run_times": {"this_property": ["r²SCAN single point (9 atoms, 225 k-points, spin-polarised): 1.9 min on 4 vCPUs (Intel Xeon).", "NumPy and SciPy, dipolar sum over the spin density: 16 s on 4 vCPUs (Intel Xeon).", "r²SCAN single point with force-theorem magnetic anisotropy, continued from the converged state (9 atoms, 225 k-points, 1,800-point k-mesh for the non-self-consistent bands, spin-polarised): 18 min on 4 vCPUs (Intel Xeon).", "Together these used 82 vCPU-minutes."]}}